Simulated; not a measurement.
{"material": "amorphous Ga₀.₉Y₀.₁O₀.₉₁N₀.₃₉ on monolayer WSe₂", "family": "amorphous insulators on monolayer channels", "design": {"channel": "WSe2", "host": "Ga", "guest": "Y", "share": 0.1, "nitrogen": 0.3}, "what": "one periodic stack of amorphous Ga₀.₉Y₀.₁O₀.₉₁N₀.₃₉ and monolayer WSe₂, with two interfaces", "formula": "Ga58W12Y6H8N26O61Se24", "method": "A stack is periodic, with one perfect trigonal prismatic sheet of 12 formula units between the two faces of a film of the insulator. The film was melted and quenched alone by the learned potential PET-MAD, with every mass set to 25 u, and four hydrogens on each face, which extra anions balance (two H₂O in an oxide). Restraints kept it within 21 Å, the anions apart, and each hydrogen on an anion near its face. That potential, with D3's dispersion, laid the sheet on the film and set the stack's height. Then r²SCAN+rVV10 relaxed its atoms for up to about eight steps at Γ, and r²SCAN at one other k-point lined up the sheet and the film's middle by the potentials at their atoms. The insulator's edges are medians over 6 cells of the glass alone, which PET-MAD quenched and r²SCAN relaxed. They are from PBE0 with 1/ε∞ of exact exchange, in one snapshot of PET-MAD's zero-point and 300 K vibrations. The sheet is cut from the 2H crystal, as r²SCAN+rVV10 relaxes that. Its edges are the free sheet's in HSE06, each moved as spin–orbit coupling moves r²SCAN's. The code is our DFT code, but for the crystal, the spin–orbit shifts and the glass's ε∞, which are VASP's.", "check_against_measurements": {"summary": "This method failed its check, against 20 barriers for holes by photoemission on MoS₂ and WS₂ of one or more layers. A change of insulator was 1.31 eV off (root mean square), where 0.5 was allowed and predicting no change gives 1.28. The values were 1.0 eV off, and the worst, one each of TiO₂ and ZnO, 2.5 eV. Three changes of channel on silica were 0.95 eV off, against 0.57. Six conduction edges by internal photoemission were from 0.4 eV too low to 1.4 eV too high. These figures are from before hydrogen was tethered to the anions in the melt. The channel's gap, which the barrier for electrons subtracts, is unchecked, as are the density, the permittivity and the bonds.", "properties": {}}, "caveats": ["The barriers rest on the dipoles of the film's faces, which the potential and the assumed amount of hydrogen set, and the standard errors leave that out. The potential feels no long-range field, and nothing keeps a film unpolarised. So a stack's barriers are for the film's middle, between faces whose own can differ by 2 eV. An insulator that is grown on a sheet may meet it quite differently, and its screening of the sheet's gap isn't included.", "A stack has a gap if r²SCAN gives it over 0.3 eV at its one k-point. The others are averaged in, and the mean is unsound if they are the majority.", "By our own rule, a cell is partly crystallised if its cations' strongest Bragg peak is over half a perfect crystal's. Glassy ones have 0.15 to 0.4 of it, and some lie between.", "The hybrid's gaps of these glasses can miss those of real films by about 2 eV either way. Silica's is 9.9 eV against a measured 8.9 (Afanas'ev and Stesmans, 2000).", "The quick quench leaves defects in some films, such as molecules of water, or silicon with under four anions."], "this_stack": {"electron_barrier_ev": -0.258, "hole_barrier_ev": 2.019, "r2scan_gap_at_one_k_point_ev": 1.825}, "mean_of_all_stacks": {"electron_barrier_ev": -0.266, "hole_barrier_ev": 2.03, "percent_with_a_gap": 93.75}, "partly_crystallised": false, "strongest_bragg_peak_of_the_cations": 0.196, "closest_pair_across_without_hydrogen": {"atoms": "Se–O", "angstrom": 3.0}, "hydrogens_on_no_anion": 0, "oxygens_with_two_or_more_hydrogens": 0, "quench_ps": 15.3, "structure_from_learned_potential": {"lattice_angstrom": [[11.424, 0.0, 0.0], [-5.712, 9.894, 0.0], [0.0, 0.0, 27.898]], "sites_fractional": [["W", 0.1679, 0.6809, 0.0534], ["Se", 0.834, 0.3468, 0.9936], ["Se", 0.8345, 0.3482, 0.1132], ["W", 0.3348, 0.0159, 0.0534], ["Se", 0.0013, 0.681, 0.9934], ["Se", 0.0003, 0.6817, 0.1112], ["W", 0.1679, 0.1816, 0.0532], ["Se", 0.8331, 0.8474, 0.9936], ["Se", 0.8352, 0.8483, 0.1128], ["W", 0.3332, 0.5144, 0.0542], ["Se", 0.0009, 0.1811, 0.9937], ["Se", 0.0015, 0.1811, 0.113], ["W", 0.5009, 0.8495, 0.055], ["Se", 0.1676, 0.5141, 0.994], ["Se", 0.1665, 0.5144, 0.1134], ["W", 0.5016, 0.348, 0.0535], ["Se", 0.1689, 0.0157, 0.9932], ["Se", 0.1676, 0.0148, 0.1123], ["W", 0.6685, 0.6812, 0.0538], ["Se", 0.3354, 0.3495, 0.994], ["Se", 0.3342, 0.3474, 0.1131], ["W", 0.8345, 0.0149, 0.0535], ["Se", 0.5008, 0.683, 0.9962], ["Se", 0.5012, 0.6811, 0.1138], ["W", 0.6677, 0.1814, 0.0538], ["Se", 0.3352, 0.8496, 0.995], ["Se", 0.3324, 0.8483, 0.1137], ["W", 0.8334, 0.5131, 0.053], ["Se", 0.5018, 0.1818, 0.9938], ["Se", 0.5009, 0.1816, 0.1133], ["W", 0.0013, 0.8493, 0.0526], ["Se", 0.6678, 0.5148, 0.9939], ["Se", 0.6682, 0.5144, 0.1132], ["W", 0.0006, 0.3476, 0.0535], ["Se", 0.6665, 0.0137, 0.9945], ["Se", 0.6693, 0.016, 0.1138], ["O", 0.5551, 0.0292, 0.7977], ["Ga", 0.5194, 0.4834, 0.3951], ["Ga", 0.1191, 0.871, 0.4956], ["Ga", 0.0059, 0.1218, 0.8022], ["Ga", 0.3915, 0.1207, 0.4814], ["Ga", 0.3465, 0.2738, 0.779], ["O", 0.5505, 0.587, 0.9051], ["Ga", 0.8051, 0.8152, 0.3232], ["O", 0.7293, 0.3323, 0.7975], ["O", 0.9499, 0.2593, 0.5808], ["Ga", 0.4537, 0.6299, 0.325], ["Ga", 0.872, 0.8626, 0.5279], ["N", 0.7295, 0.6855, 0.5406], ["Ga", 0.6176, 0.6236, 0.7963], ["O", 0.9949, 0.1176, 0.6566], ["Ga", 0.0958, 0.605, 0.5175], ["Ga", 0.2118, 0.8966, 0.6802], ["O", 0.9981, 0.6778, 0.2239], ["O", 0.0605, 0.5557, 0.861], ["O", 0.3428, 0.6813, 0.6487], ["O", 0.77, 0.0954, 0.4869], ["O", 0.724, 0.4259, 0.2785], ["N", 0.41, 0.4978, 0.5719], ["Y", 0.897, 0.5543, 0.8245], ["Ga", 0.6395, 0.3133, 0.6591], ["Ga", 0.3213, 0.1349, 0.6276], ["Ga", 0.7286, 0.6403, 0.6874], ["O", 0.4681, 0.6293, 0.478], ["O", 0.4447, 0.0045, 0.3909], ["O", 0.4462, 0.2793, 0.5161], ["N", 0.4801, 0.7832, 0.5636], ["Ga", 0.0125, 0.84, 0.2486], ["O", 0.354, 0.7123, 0.9005], ["O", 0.0974, 0.4723, 0.3878], ["N", 0.1711, 0.7811, 0.3799], ["O", 0.4277, 0.0331, 0.5329], ["O", 0.4645, 0.223, 0.7392], ["N", 0.1661, 0.2357, 0.7636], ["O", 0.2055, 0.872, 0.8853], ["N", 0.4247, 0.2042, 0.311], ["O", 0.1547, 0.0941, 0.3638], ["Ga", 0.3035, 0.2954, 0.3354], ["Ga", 0.4689, 0.0642, 0.3279], ["Ga", 0.967, 0.3259, 0.4302], ["O", 0.7353, 0.4174, 0.4953], ["N", 0.7407, 0.475, 0.7024], ["N", 0.4919, 0.2944, 0.6216], ["Ga", 0.9028, 0.8253, 0.7893], ["Ga", 0.4637, 0.8268, 0.7841], ["Y", 0.6095, 0.2426, 0.5489], ["Ga", 0.4387, 0.6246, 0.8717], ["N", 0.0449, 0.7864, 0.7959], ["Y", 0.2661, 0.4898, 0.4457], ["N", 0.0376, 0.5709, 0.3101], ["Ga", 0.5827, 0.384, 0.3162], ["Ga", 0.1752, 0.5811, 0.6798], ["N", 0.5374, 0.8304, 0.724], ["Y", 0.5153, 0.9357, 0.6406], ["O", 0.3167, 0.9223, 0.7349], ["O", 0.0053, 0.9809, 0.8365], ["Ga", 0.0887, 0.1139, 0.711], ["Ga", 0.5542, 0.6649, 0.5379], ["O", 0.8571, 0.5511, 0.4033], ["N", 0.9991, 0.4347, 0.6642], ["O", 0.8492, 0.7228, 0.2804], ["O", 0.7947, 0.1211, 0.7352], ["N", 0.9546, 0.5907, 0.5628], ["Ga", 0.4068, 0.8626, 0.5227], ["O", 0.8755, 0.8945, 0.4632], ["Ga", 0.6885, 0.9728, 0.3374], ["O", 0.2073, 0.3028, 0.4909], ["Y", 0.1452, 0.4682, 0.7935], ["Ga", 0.1133, 0.9134, 0.3615], ["O", 0.1569, 0.5434, 0.5697], ["O", 0.9949, 0.5164, 0.7636], ["N", 0.1461, 0.3035, 0.3143], ["O", 0.7786, 0.6706, 0.8294], ["Ga", 0.0228, 0.1493, 0.3485], ["O", 0.0168, 0.9701, 0.2121], ["O", 0.3319, 0.9739, 0.6296], ["N", 0.28, 0.719, 0.802], ["O", 0.9229, 0.8248, 0.3724], ["Ga", 0.1352, 0.4629, 0.3188], ["N", 0.1062, 0.7066, 0.6933], ["O", 0.4151, 0.6425, 0.39], ["O", 0.0618, 0.4601, 0.4769], ["N", 0.9197, 0.2204, 0.8221], ["O", 0.6586, 0.6551, 0.4146], ["Ga", 0.7483, 0.1782, 0.7904], ["Ga", 0.1652, 0.7525, 0.7609], ["O", 0.74, 0.7386, 0.7455], ["Ga", 0.5587, 0.7621, 0.4289], ["N", 0.2125, 0.0336, 0.4586], ["O", 0.2793, 0.4654, 0.8547], ["Ga", 0.1752, 0.1749, 0.4393], ["Ga", 0.6233, 0.38, 0.759], ["O", 0.7943, 0.2666, 0.4114], ["Ga", 0.9643, 0.4439, 0.5978], ["N", 0.5131, 0.4393, 0.7882], ["Ga", 0.1523, 0.9441, 0.8372], ["Ga", 0.8883, 0.5684, 0.279], ["N", 0.6818, 0.947, 0.405], ["N", 0.8769, 0.7728, 0.6483], ["O", 0.6278, 0.7865, 0.3167], ["Ga", 0.7172, 0.3688, 0.4302], ["O", 0.2967, 0.6264, 0.3026], ["N", 0.4749, 0.4738, 0.3268], ["Ga", 0.3108, 0.8504, 0.4258], ["N", 0.2239, 0.7796, 0.4926], ["Ga", 0.4472, 0.6503, 0.6998], ["O", 0.3078, 0.0997, 0.8124], ["Y", 0.8245, 0.1953, 0.6585], ["Ga", 0.9599, 0.7331, 0.5992], ["O", 0.1902, 0.0516, 0.6781], ["O", 0.2697, 0.5402, 0.7262], ["Ga", 0.6105, 0.0573, 0.4335], ["Ga", 0.4252, 0.0686, 0.773], ["N", 0.5474, 0.581, 0.6721], ["O", 0.5723, 0.1829, 0.4612], ["O", 0.6613, 0.0844, 0.5864], ["O", 0.8666, 0.0051, 0.3208], ["Ga", 0.0485, 0.1666, 0.5912], ["Ga", 0.8125, 0.585, 0.5208], ["N", 0.0079, 0.1806, 0.4174], ["Ga", 0.8574, 0.9202, 0.6312], ["O", 0.1331, 0.8756, 0.297], ["Ga", 0.0228, 0.592, 0.3799], ["Ga", 0.7312, 0.9323, 0.7259], ["Ga", 0.3347, 0.6152, 0.5863], ["Ga", 0.7969, 0.0937, 0.5506], ["O", 0.2223, 0.199, 0.5873], ["Ga", 0.483, 0.4547, 0.6252], ["O", 0.3674, 0.8994, 0.2882], ["Ga", 0.2136, 0.7264, 0.864], ["O", 0.9227, 0.9837, 0.7483], ["O", 0.3262, 0.3446, 0.4066], ["O", 0.5351, 0.7224, 0.8189], ["O", 0.4711, 0.8731, 0.4587], ["O", 0.6277, 0.0731, 0.3108], ["Ga", 0.8461, 0.028, 0.4413], ["Ga", 0.3281, 0.3288, 0.5384], ["Ga", 0.2071, 0.7488, 0.3107], ["O", 0.6171, 0.1466, 0.6757], ["O", 0.7674, 0.3449, 0.6084], ["O", 0.5952, 0.3738, 0.3868], ["N", 0.8903, 0.0022, 0.5687], ["Ga", 0.8428, 0.7124, 0.4247], ["O", 0.7288, 0.951, 0.6578], ["O", 0.9478, 0.716, 0.4762], ["O", 0.0386, 0.8759, 0.5543], ["Ga", 0.9307, 0.5282, 0.7028], ["H", 0.4377, 0.881, 0.2787], ["H", 0.9692, 0.6551, 0.1907], ["H", 0.3974, 0.1834, 0.2757], ["H", 0.0466, 0.0519, 0.2303], ["H", 0.9148, 0.2222, 0.8586], ["H", 0.2336, 0.4195, 0.8837], ["H", 0.6389, 0.6285, 0.8902], ["H", 0.4037, 0.7858, 0.9227]]}, "structure_after_r2scan": {"lattice_angstrom": [[11.424, 0.0, 0.0], [-5.712, 9.894, 0.0], [0.0, 0.0, 27.898]], "sites_fractional": [["W", 0.1924, 0.7447, 0.0523], ["Se", 0.8587, 0.4117, 0.9928], ["Se", 0.8586, 0.4116, 0.1128], ["W", 0.3587, 0.0787, 0.0521], ["Se", 0.0253, 0.7447, 0.9924], ["Se", 0.0265, 0.7475, 0.1115], ["W", 0.1923, 0.245, 0.0523], ["Se", 0.8582, 0.9118, 0.992], ["Se", 0.8591, 0.9121, 0.1122], ["W", 0.358, 0.5782, 0.0527], ["Se", 0.0251, 0.2452, 0.9926], ["Se", 0.0254, 0.2442, 0.1124], ["W", 0.5256, 0.9127, 0.0533], ["Se", 0.1903, 0.5765, 0.993], ["Se", 0.1917, 0.5784, 0.1127], ["W", 0.5255, 0.4121, 0.0524], ["Se", 0.1924, 0.079, 0.9919], ["Se", 0.1923, 0.0786, 0.1118], ["W", 0.6932, 0.7455, 0.0526], ["Se", 0.3584, 0.4119, 0.9926], ["Se", 0.3586, 0.4114, 0.1123], ["W", 0.8583, 0.0779, 0.0524], ["Se", 0.5265, 0.7464, 0.994], ["Se", 0.5258, 0.745, 0.1127], ["W", 0.6919, 0.2453, 0.0527], ["Se", 0.3593, 0.9117, 0.9928], ["Se", 0.358, 0.9122, 0.1125], ["W", 0.8591, 0.5783, 0.0527], ["Se", 0.526, 0.2458, 0.9924], ["Se", 0.5246, 0.2449, 0.1123], ["W", 0.0253, 0.9129, 0.0519], ["Se", 0.6937, 0.5786, 0.993], ["Se", 0.6923, 0.5784, 0.1126], ["W", 0.0249, 0.4114, 0.0529], ["Se", 0.6914, 0.0785, 0.9929], ["Se", 0.6928, 0.0791, 0.1127], ["O", 0.5495, 0.0205, 0.797], ["Ga", 0.5122, 0.4636, 0.3965], ["Ga", 0.1134, 0.8556, 0.4963], ["Ga", 0.9989, 0.1106, 0.8015], ["Ga", 0.386, 0.1062, 0.482], ["Ga", 0.3411, 0.2633, 0.7776], ["O", 0.5395, 0.5806, 0.9065], ["Ga", 0.7983, 0.7958, 0.3233], ["O", 0.7256, 0.3231, 0.7969], ["O", 0.9421, 0.2454, 0.5806], ["Ga", 0.4468, 0.6105, 0.3261], ["Ga", 0.8649, 0.8462, 0.5288], ["N", 0.7236, 0.6684, 0.542], ["Ga", 0.6109, 0.6143, 0.7976], ["O", 0.99, 0.107, 0.6563], ["Ga", 0.09, 0.5895, 0.5181], ["Ga", 0.2051, 0.8842, 0.68], ["O", 0.9805, 0.6453, 0.2227], ["O", 0.0574, 0.5495, 0.8608], ["O", 0.336, 0.6677, 0.6486], ["O", 0.7596, 0.0739, 0.4871], ["O", 0.7158, 0.4044, 0.2805], ["N", 0.4026, 0.4832, 0.5726], ["Y", 0.892, 0.543, 0.8251], ["Ga", 0.6328, 0.3011, 0.6601], ["Ga", 0.3163, 0.1231, 0.628], ["Ga", 0.7231, 0.6299, 0.6881], ["O", 0.4623, 0.6122, 0.4788], ["O", 0.4364, 0.9871, 0.3923], ["O", 0.4404, 0.2654, 0.5161], ["N", 0.4758, 0.7692, 0.5641], ["Ga", 0.0046, 0.812, 0.2477], ["O", 0.3554, 0.72, 0.9004], ["O", 0.0914, 0.4542, 0.3886], ["N", 0.1645, 0.7619, 0.3801], ["O", 0.422, 0.0179, 0.533], ["O", 0.4609, 0.2151, 0.7378], ["N", 0.1608, 0.2265, 0.7633], ["O", 0.203, 0.8676, 0.884], ["N", 0.4169, 0.1844, 0.3119], ["O", 0.1478, 0.0734, 0.3625], ["Ga", 0.2962, 0.2754, 0.3367], ["Ga", 0.4631, 0.0467, 0.3295], ["Ga", 0.962, 0.3084, 0.4309], ["O", 0.7303, 0.4012, 0.4964], ["N", 0.735, 0.4645, 0.7031], ["N", 0.4866, 0.2825, 0.622], ["Ga", 0.8974, 0.8141, 0.789], ["Ga", 0.459, 0.8187, 0.7835], ["Y", 0.6032, 0.2282, 0.5501], ["Ga", 0.4364, 0.6289, 0.8726], ["N", 0.0406, 0.777, 0.7946], ["Y", 0.2598, 0.4739, 0.4467], ["N", 0.0312, 0.5512, 0.311], ["Ga", 0.5746, 0.364, 0.3177], ["Ga", 0.1685, 0.5678, 0.6799], ["N", 0.5301, 0.8187, 0.7233], ["Y", 0.5088, 0.922, 0.6413], ["O", 0.3121, 0.9111, 0.7342], ["O", 0.9995, 0.9704, 0.8358], ["Ga", 0.083, 0.1029, 0.711], ["Ga", 0.5486, 0.6487, 0.5387], ["O", 0.8501, 0.5329, 0.404], ["N", 0.9922, 0.4208, 0.665], ["O", 0.8421, 0.7017, 0.2811], ["O", 0.7863, 0.1056, 0.7353], ["N", 0.9499, 0.5765, 0.5636], ["Ga", 0.4018, 0.8477, 0.5233], ["O", 0.8644, 0.8743, 0.464], ["Ga", 0.682, 0.9536, 0.338], ["O", 0.2003, 0.2877, 0.492], ["Y", 0.1412, 0.4582, 0.7946], ["Ga", 0.1057, 0.8924, 0.3606], ["O", 0.1512, 0.5279, 0.5702], ["O", 0.9925, 0.5085, 0.7639], ["N", 0.1397, 0.2853, 0.3158], ["O", 0.7739, 0.6594, 0.8282], ["Ga", 0.0166, 0.1292, 0.3493], ["O", 0.0167, 0.9387, 0.208], ["O", 0.3265, 0.9621, 0.6296], ["N", 0.2762, 0.7092, 0.8019], ["O", 0.9164, 0.8056, 0.3725], ["Ga", 0.1281, 0.4436, 0.3199], ["N", 0.1004, 0.6943, 0.6926], ["O", 0.408, 0.6253, 0.3907], ["O", 0.0563, 0.4448, 0.4774], ["N", 0.9128, 0.2089, 0.8216], ["O", 0.6514, 0.6357, 0.4153], ["Ga", 0.7425, 0.167, 0.7901], ["Ga", 0.1599, 0.74, 0.7607], ["O", 0.7319, 0.7311, 0.7454], ["Ga", 0.5524, 0.7446, 0.4295], ["N", 0.2061, 0.0189, 0.4599], ["O", 0.2814, 0.4669, 0.8552], ["Ga", 0.1678, 0.1588, 0.4413], ["Ga", 0.6183, 0.3713, 0.7598], ["O", 0.79, 0.2501, 0.412], ["Ga", 0.9572, 0.4293, 0.5986], ["N", 0.5065, 0.4292, 0.789], ["Ga", 0.1471, 0.9352, 0.8357], ["Ga", 0.8803, 0.5458, 0.2803], ["N", 0.6747, 0.9288, 0.4055], ["N", 0.8724, 0.7608, 0.649], ["O", 0.6208, 0.7673, 0.3176], ["Ga", 0.7108, 0.3498, 0.4312], ["O", 0.2898, 0.6071, 0.3038], ["N", 0.4683, 0.4545, 0.3283], ["Ga", 0.3031, 0.8325, 0.4266], ["N", 0.2181, 0.7643, 0.4931], ["Ga", 0.4404, 0.6382, 0.7], ["O", 0.3025, 0.0908, 0.8104], ["Y", 0.8184, 0.1818, 0.6591], ["Ga", 0.9548, 0.7185, 0.6003], ["O", 0.1847, 0.0399, 0.6786], ["O", 0.2632, 0.5285, 0.7267], ["Ga", 0.6035, 0.0382, 0.4351], ["Ga", 0.4204, 0.0593, 0.7714], ["N", 0.5418, 0.5697, 0.6722], ["O", 0.5672, 0.1668, 0.4618], ["O", 0.6551, 0.0712, 0.5871], ["O", 0.8595, 0.9855, 0.3219], ["Ga", 0.0424, 0.1543, 0.5908], ["Ga", 0.8081, 0.5696, 0.5213], ["N", 0.0015, 0.1619, 0.4184], ["Ga", 0.854, 0.909, 0.6318], ["O", 0.1249, 0.8505, 0.2964], ["Ga", 0.0156, 0.5732, 0.3806], ["Ga", 0.7236, 0.9163, 0.7257], ["Ga", 0.3291, 0.6019, 0.5865], ["Ga", 0.7892, 0.0781, 0.5511], ["O", 0.2161, 0.1856, 0.5878], ["Ga", 0.477, 0.4421, 0.6258], ["O", 0.3635, 0.8818, 0.2904], ["Ga", 0.2095, 0.7205, 0.8637], ["O", 0.9198, 0.9744, 0.7477], ["O", 0.3192, 0.3264, 0.4078], ["O", 0.5373, 0.7222, 0.8198], ["O", 0.4646, 0.8546, 0.4593], ["O", 0.6234, 0.0579, 0.3131], ["Ga", 0.8386, 0.0097, 0.4417], ["Ga", 0.3227, 0.3148, 0.5391], ["Ga", 0.2024, 0.7283, 0.3116], ["O", 0.6109, 0.1341, 0.6764], ["O", 0.7604, 0.3324, 0.6093], ["O", 0.5878, 0.3539, 0.388], ["N", 0.885, 0.9885, 0.5687], ["Ga", 0.8362, 0.695, 0.4252], ["O", 0.7235, 0.9372, 0.6579], ["O", 0.9419, 0.6998, 0.4765], ["O", 0.0319, 0.86, 0.5547], ["Ga", 0.9246, 0.516, 0.7032], ["H", 0.4333, 0.8649, 0.2787], ["H", 0.9375, 0.6213, 0.1915], ["H", 0.3911, 0.1647, 0.2765], ["H", 0.0656, 0.0282, 0.2215], ["H", 0.9101, 0.2131, 0.8581], ["H", 0.2834, 0.3943, 0.8722], ["H", 0.6329, 0.6287, 0.8961], ["H", 0.4127, 0.8048, 0.9165]]}, "definitions": "The barrier for holes is the channel's valence edge less the insulator's, and that for electrons is the insulator's conduction edge less the channel's. By our own rule, the glass's valence edge passes over one filled level for every 20 anions, which in oxides usually puts it 0.2 to 0.7 eV under the highest, and with nitrogen can put it further. Its conduction edge passes over up to as many empty levels that are spread over fewer than ten atoms.", "run_times": ["r²SCAN and HSE06 on the channel in our DFT code, 2 runs (3 to 12 atoms): 24 to 45 s each on 16 vCPUs (AMD EPYC, Intel Xeon).", "melt, quench and vibrations of the glass with PET-MAD, 6 runs (122 atoms): 3,070 to 3,179 s each on 4 vCPUs (AMD EPYC).", "r²SCAN relaxation of the glass in our DFT code, 6 runs (122 atoms): 393 to 597 s each on 16 vCPUs (AMD EPYC).", "levels of the glass in our DFT code, once with HSE06 and twice with dielectric-dependent PBE0, 6 runs (122 atoms): 424 to 635 s each on 16 vCPUs (AMD EPYC).", "melt and quench of the film with PET-MAD, 16 runs (159 atoms): 1,515 to 3,329 s each on 4 vCPUs (AMD EPYC, Intel Xeon).", "relaxation of the sheet on the film with PET-MAD and D3, 16 runs (195 atoms): 482 to 819 s each on 4 vCPUs (AMD EPYC, Intel Xeon).", "r²SCAN+rVV10 relaxation of the stack in our DFT code, 16 runs (195 atoms): 88 to 171 s each on 16 vCPUs (AMD EPYC, Intel Xeon)."]}